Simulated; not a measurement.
{"formula": "YScSe3", "space_group": "Imm2", "property": "refractive index and optical absorption", "method": {"name": "r²SCAN+rVV10 by independent particles, moved to HSE06's gap, without excitons, local fields, phonons or spin–orbit coupling", "program": "dft", "known_error": "In our tests on 54 crystals with direct gaps over 1.2 eV, it missed the refractive index measured below the gap by 3% on average, while Abbe numbers were about a quarter too high, and absorption near the edge was often only half the measured."}, "notes": ["The onsets share the error of HSE06's gap. In our tests on 150 semiconductors to which it gave 1 to 4 eV, HSE06 missed the measured gap by 0.3 eV on average, and was up to about 1 eV too narrow in ionic ones.", "The remaining notes are on the crystal's structure and ground state.", "The gap in r²SCAN+rVV10 is typically 20 to 30% too narrow, by our tests."], "caution": "Some of these results are doubtful; see the notes after them.", "structure": {"cell": {"a": 3.937, "b": 5.524, "c": 12.193}, "sites": [["Y", "2a", 0, 0, 0], ["Sc", "2a", 0, 0, 0.321], ["Se", "2b", 0, 0.5, 0.3341], ["Se", "2b", 0, 0.5, 0.6678], ["Se", "2b", 0, 0.5, 0.9724]], "relaxed_in": "r²SCAN+rVV10", "starting_structure": "a calculated one from the Alexandria database"}, "values": {"refractive_index_at_long_wavelengths": 2.68, "electronic_permittivity": 7.16, "refractive_index_at_589_nm": 3.03, "refractive_index_at_589_nm_by_polarisation": {"along a": 3.13, "along b": 2.98, "along c": 2.98}, "birefringence_at_long_wavelengths": 0.09, "birefringence_at_589_nm": 0.147, "abbe_number": null, "onset_of_direct_absorption_at_1_per_μm_eV": 2.37, "onset_above_band_gap_eV": 0.69, "onset_of_direct_absorption_at_10_per_μm_eV": 2.93, "direct_absorption_at_589_nm_per_μm": 0, "efficiency_of_an_ideal_solar_cell_0.5_μm_thick_by_direct_absorption_percent": 9.7}, "ground_state": {"method": "r²SCAN+rVV10", "program": "dft", "energy_above_hull_meV_per_atom": 41, "magnetic_order": "none"}, "notes_on_the_results": {"notes": ["Every transition is moved up by 0.54 eV, which makes the least direct gap 2.37 eV, as in HSE06. The band gap in HSE06 is 1.68 eV, and without phonons nothing is absorbed between the two.", "The transition across r²SCAN+rVV10's least direct gap, at Γ, is allowed: its Kane energy 2|p|²/m is 1.12 eV, as a mean over polarisations (3.3 along a, 0.00 along b and 0.00 along c).", "Some polarisation reaches 1 per μm at 2.37 eV, and at 2.71 eV all of them do, a spread of 0.34 eV. By axis, it is first reached at 2.37 eV along a, 2.71 eV along b and 2.38 eV along c.", "Up to 9 eV, the mean ε₂, smoothed by 0.1 eV, has a peak of 11 at 3.7 eV.", "The mean index rises by 0.3852 from 656 to 486 nm, for an Abbe number of 5.3, which doesn't count, since the crystal absorbs at or near those wavelengths.", "Sunlight (AM1.5G) offers 23.1 mA/cm² above the band gap of 1.68 eV, of which a film 500 nm thick on a mirror, with no reflection at its front, absorbs 7.8 by direct transitions. With only the radiative loss of a perfect absorber with that gap, a film's efficiency would be 9.7%. With so indirect a gap a real film also absorbs with a phonon's help, as silicon does, and could be far more efficient.", "Spin–orbit coupling, which is left out, narrows the least direct gap by 0.09 eV, and may move the onsets by as much."]}, "run_times": {"this_property": ["HSE06 single point with band energies (5 atoms, 135 k-points, bands at 5 k-points): 28 s on 16 vCPUs (Intel Xeon).", "r²SCAN+rVV10 single point with independent-particle optics (5 atoms, 135 k-points, 70 bands, k·p interpolation between the k-points): 47 s on 4 vCPUs (Intel Xeon).", "r²SCAN+rVV10 single point with independent-particle optics (5 atoms, 135 k-points, 1 k-point for the optics, 20 empty bands): 33 s on 4 vCPUs (Intel Xeon).", "Together these used 13 vCPU-minutes."]}}